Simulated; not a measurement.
{"formula": "Ti4GeSiC2", "space_group": "P-6m2", "property": "optical response and colour of a metal", "method": {"name": "r²SCAN", "program": "dft", "known_error": "In our tests on 21 metals, its reflectance near 633 nm missed the measured one by 4 percentage points in the median, but by 19 to 28 in copper, TiN and AuAl₂, and in an earlier test by 38 in VN."}, "notes": ["The spectrum is that of independent particles, without local fields or spin–orbit coupling. The free electrons' damping isn't calculated, but taken as 0.1 eV. The transitions between bands are smeared by 0.1 eV, and their lifetimes, which would smooth peaks and dips, are left out.", "A reflectance is a flat surface's at normal incidence, and the colour is that of its mirror reflection in daylight. They and ε are means over polarisations. The film is free-standing and has that mean ε, and the sunlight is AM1.5G. The sphere is far smaller than the wavelength, and a value for a range is a mean over photon energy.", "The lowest plasmon is taken as the first energy at which ε₁ rises through zero with an ε₂ under 2, or under 5 if that zero is sharp. The strongest peak of energy loss can lie far higher. Over 8 eV ε₁ often grazes zero, so the plasmon can be many eV wide, and another zero could have counted. Its energy hasn't been tested against measurement."], "structure": {"cell": {"a": 3.065, "c": 12.859}, "sites": [["Ti", "2g", 0, 0, 0.3432], ["Ti", "2h", "1/3", "2/3", 0.162], ["Ge", "1a", 0, 0, 0], ["Si", "1d", "1/3", "2/3", 0.5], ["C", "2i", "2/3", "1/3", 0.2515]], "relaxed_in": "r²SCAN", "starting_structure": "a calculated one from the Open Quantum Materials Database"}, "values": {"unscreened_plasma_energy_of_free_electrons_eV": 4.43, "least_unscreened_plasma_energy_over_polarisations_eV": 3.43, "polarisation_of_plasmon_and_onset": "across c", "lowest_plasmon_eV": 17.4, "interband_onset_eV": null, "reflectance_percent": {"450 nm": 47, "550 nm": 47, "633 nm": 48, "650 nm": 48}, "permittivity_at_633_nm": {"ε1": 5.2, "ε2": 18}, "interband_ε2": {"0.5 eV": 32, "0.75 eV": 23, "1 eV": 22, "1.25 eV": 21, "1.5 eV": 19, "2 eV": 18, "3 eV": 15, "5 eV": 12}, "colour_CIELAB": {"L*": 75, "a*": 0, "b*": 1, "C*": 1}, "sunlight_absorbed_by_an_opaque_piece_percent": 47, "daylight_through_a_10_nm_film_percent": 25, "width_of_hyperbolic_range_eV": 0.0, "absorption_of_a_small_sphere_in_water_um2_per_um3": {"400 to 700 nm": 12, "700 to 1350 nm": 6.4}, "mean_interband_ε2_from_800_to_2500_nm": 23}, "ground_state": {"method": "r²SCAN", "program": "dft", "energy_above_hull_meV_per_atom": 38, "magnetic_order": "none"}, "notes_on_the_results": {"notes": ["The free electrons' plasma energy is 4.43 eV (4.8 across c and 3.4 along c). The plasmon is given for light polarised across c, where the crystal conducts best. That polarisation's ε₁ first rises through zero at 1.25 eV, but with an ε₂ of 24 that is too damped to count as a plasmon. The lowest zero that is sharp, or has little loss, is the plasmon at 17.40 eV.", "For light polarised across c, the ε₂ of the transitions between bands is already over 1 at 0.3 eV, the lowest energy that is looked at, so no onset is given. A clear window, in which it stays under 1 just above the plasmon, is looked for only where the plasmon lies under 5 eV.", "At 633 nm, depending on the polarisation, it reflects 51% across c and 43% along c, a contrast of 8 points.", "The absorption of a small sphere of it in water has no strong, clear peak between 0.5 and 5 eV, but rises to 39 μm² per μm³ by 5 eV. The sphere's plasmon needs ε₁ near −3.5 and a small ε₂.", "From 4.20 eV to 5.58 eV, ε₁ is negative for one polarisation and positive for another, and that is the widest of several such stretches. But to count as hyperbolic it has to be larger in size than ε₂ in both, and no such range is 0.05 eV wide. Within that stretch it comes nearest at 5.32 eV, where ε is −4.0 + 12i across c and 5.3 + 15i along c."]}, "run_times": {"this_property": ["r²SCAN single point with independent-particle optics (8 atoms, 784 k-points, 93 bands, k·p interpolation between the k-points): 81 s on 4 vCPUs (AMD EPYC)."]}}